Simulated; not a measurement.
{"formula": "BaZrS3", "space_group": "C2/m", "property": "band gap", "method": {"name": "HSE06, without phonons or spin–orbit coupling, but for the values that name the coupling", "program": "dft", "known_error": "In our tests on 27 semiconductors to which it gave under 1 eV, HSE06 missed the measured gap by 0.2 eV on average."}, "notes": ["HSE06's band edges were sought on its k-mesh, at points where the ground state's bands lie at or near their edges, and where its own levels pointed to a narrower gap. So a place that symmetry doesn't fix is usually taken from those bands, and is only rough.", "Coordinates of k are in the reciprocal axes of the conventional cell."], "caution": "The crystal's structure or ground state is in some doubt; see the notes after the results.", "structure": {"cell": {"a": 11.947, "b": 6.866, "c": 6.343, "beta": 100.54}, "sites": [["Ba", "4i", 0.3347, 0, 0.2664], ["Zr", "2a", 0, 0, 0], ["Zr", "2c", 0, 0, 0.5], ["S", "4i", 0.1711, 0, 0.8108], ["S", "8j", 0.0863, 0.2527, 0.2817]], "relaxed_in": "r²SCAN+rVV10", "starting_structure": "a calculated one from the Alexandria database"}, "values": {"band_gap_eV": 0.9, "gap_type": "indirect, but nearly direct", "valence_top_at": "near k = (0, 0, 0.19)", "conduction_bottom_at": "Γ", "least_direct_gap_eV": 0.91, "least_direct_gap_at": "Γ", "band_gap_with_spin_orbit_eV": 0.88}, "measured": ["Measured on BaZrS3 (Pnma): band gap 1.78 eV (powder, diffuse reflectance).", "Measured on BaZrS3 (perovskite, Pnma): band gap 1.73 eV (direct, UV-Vis and photoluminescence).", "Measured on BaZrS3 (Pnma): band gap 1.92 eV (single crystal, 295 K, band-to-band photoluminescence).", "Measured on BaZrS3 (distorted perovskite, Pnma): band gap 1.85 eV (ceramic, optical measurement).", "Measured on BaZrS3 (distorted perovskite, Pnma): band gap 1.7 eV (powder, photoluminescence and diffuse reflectance).", "Measured on BaZrS3 (orthorhombic perovskite, Pnma): band gap 1.96 eV (single crystal, 80 K, photoluminescence)."], "ground_state": {"method": "r²SCAN+rVV10", "program": "dft", "energy_above_hull_meV_per_atom": 65, "band_gap_eV": 0.44, "magnetic_order": "none"}, "notes_on_the_results": {"notes": ["At their nearest, the two edges' k-points lie 0.19 Å⁻¹ apart.", "The gap with spin–orbit coupling is HSE06's, less the 0.02 eV that the coupling takes from the gap in r²SCAN on this structure.", "The remaining notes are on the crystal's structure and ground state.", "The crystal lies 65 meV per atom above another structure of this formula, one from the Materials Project in space group Pnma."]}, "run_times": {"this_property": ["HSE06 single point with band energies (10 atoms, 64 k-points, bands at 1 k-point): 9 s on 16 vCPUs (AMD EPYC).", "r²SCAN single point, 2 runs (10 atoms): 9 s (48 k-points) and 16 s (160 k-points) on 4 vCPUs (AMD EPYC).", "r²SCAN single point with band energies (10 atoms, 96 k-points, bands at 150 k-points): 6 s on 16 vCPUs (AMD EPYC).", "r²SCAN single point with band energies (10 atoms, 96 k-points, bands at 16 k-points): 16 s on 4 vCPUs (AMD EPYC).", "r²SCAN+SOC single point with band energies (10 atoms, 72 k-points, with a search for the band edges over many further k-points): 8 s on 16 vCPUs (AMD EPYC).", "Together these used 8.9 vCPU-minutes.", "Of these, the runs added for a study of the band edges with spin–orbit coupling (methods run: r²SCAN, r²SCAN+SOC) used 6.5 vCPU-minutes.", "A calculation may also rest on runs that weren't added for it."]}}